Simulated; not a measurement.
{"formula": "LaHfZrN3", "space_group": "P2_1/m", "property": "electric field gradients and quadrupole couplings", "method": {"name": "r²SCAN", "program": "dft", "known_error": "In our tests on 74 crystals, 83 quadrupole couplings of various elements lay typically 10% from the measured ones, and within 25% four times in five, though small ones can be far off."}, "notes": ["The gradients are for atoms at rest. Vzz is the tensor's principal value of largest size. A coupling is the size of eQVzz/h, for the isotope's tabulated quadrupole moment Q (Stone, IAEA, INDC(NDS)-0833, 2021). A site's number counts its element's sites in the structure's order.", "Spin–orbit coupling is left out, which can move the gradients at and beside Hf. In our tests it moved some heavy elements' by next to nothing, and Bi's in Bi₂Se₃ by over half."], "caution": "Some of these results are doubtful; see the notes after them.", "structure": {"cell": {"a": 5.808, "b": 3.391, "c": 8.73, "beta": 103.18}, "sites": [["La", "2e", 0.1505, 0.25, 0.194], ["Hf", "2e", 0.368, 0.25, 0.8527], ["Zr", "2e", 0.7319, 0.25, 0.4585], ["N", "2e", 0.0626, 0.25, 0.6543], ["N", "2e", 0.5355, 0.25, 0.6497], ["N", "2e", 0.7251, 0.25, 0.0147]], "relaxed_in": "r²SCAN", "starting_structure": "a calculated one from the Alexandria database"}, "values": {"sites": {"La": {"Vzz_1e21_V_per_m2": -5.43, "asymmetry": 0.71, "isotope": "139La", "quadrupole_coupling_size_MHz": 27.1, "highest_NQR_line_MHz": 5.49}, "Hf": {"Vzz_1e21_V_per_m2": -15.2, "asymmetry": 0.59, "isotope": "177Hf", "quadrupole_coupling_size_MHz": 1241, "highest_NQR_line_MHz": 256}, "Zr": {"Vzz_1e21_V_per_m2": 4.83, "asymmetry": 0.41, "isotope": "91Zr", "quadrupole_coupling_size_MHz": 20.6, "highest_NQR_line_MHz": 5.98}, "N1": {"Vzz_1e21_V_per_m2": -1.72, "asymmetry": 0.52, "Vzz_axis": "at 17° to its shortest bond (to Hf)", "isotope": "14N", "quadrupole_coupling_size_MHz": 0.85, "highest_NQR_line_MHz": 0.748}, "N2": {"Vzz_1e21_V_per_m2": -1.19, "asymmetry": 0.87, "Vzz_axis": "at 21° to its shortest bond (to Hf)", "isotope": "14N", "quadrupole_coupling_size_MHz": 0.589, "highest_NQR_line_MHz": 0.571}, "N3": {"Vzz_1e21_V_per_m2": 0.92, "asymmetry": 0.42, "Vzz_axis": "at 51° to its shortest bond (to Hf)", "isotope": "14N", "quadrupole_coupling_size_MHz": 0.454, "highest_NQR_line_MHz": 0.388}}}, "ground_state": {"method": "r²SCAN", "program": "dft", "energy_above_hull_meV_per_atom": 79, "magnetic_order": "none"}, "notes_on_the_results": {"notes": ["By Löwdin's projections, N1's p orbital along the axis of Vzz holds 1.44 electrons, and the two across it 1.39 each on average; N2's p orbital along the axis of Vzz holds 1.41 electrons, and the two across it 1.39 each on average; N3's p orbital along the axis of Vzz holds 1.36 electrons, and the two across it 1.41 each on average. These counts move charge from anions to cations, so they compare only between sites with like neighbours, and to about 0.03 electron. In our tests an imbalance of under 0.2 electron followed the gradient poorly.", "At La, Hf and Zr, a coarser mesh of k-points may change the gradient by up to a quarter, or by 0.04 × 10²¹ V/m² where it is small.", "Where the asymmetry is near 1, Vzz's sign and axis say little."]}, "run_times": {"this_property": ["r²SCAN single point with electric field gradients, 2 runs (12 atoms): 23 s (540 k-points) and 40 s (1,080 k-points) on 16 vCPUs (Intel Xeon).", "r²SCAN single point (12 atoms, 540 k-points): 32 s on 16 vCPUs (Intel Xeon).", "Together these used 25 vCPU-minutes."]}}